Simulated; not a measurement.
{"film": "NiSi", "face": "NiSi(111)", "precursor": "Ni(CH2CHCH2)2", "co_reactants": ["SiH4", "H2"], "about": "A calculated cycle of thermal atomic layer deposition (ALD), in growth on one face of the film itself, so it says nothing of nucleation on another material. Its values are calculated, and use a measurement only where they say so. The precursor and the process may never have been tried, and volatility wasn't calculated. * marks an adsorbed species, (g) a gas and (s) a solid. Formulas show which atoms are joined, and no multiple bonds.", "caveat": "In rev-vdW-DF2's tests of this slab with Cl, CO and an adatom, a finer k-mesh than the energies' moved an energy of adsorption by up to 0.01 eV (0.8%), a wider cell (where the site was the same) by 0.009 eV (0.7%), and more held layers by 0.03 eV (2.3%), where the percentages are of those energies' mean size.", "series": ["Thermal ALD on NiSi(111) with SiH4 and then H2, in which the metal's precursor changes", "Thermal ALD on NiSi(111) from Ni(CH2CHCH2)2, in which the co-reactant changes", "Thermal ALD from Ni(CH2CHCH2)2 and SiH4 and then H2, in which the film or its face changes"], "conditions": "Ni(CH2CHCH2)2 at 10 Pa for 2 s, then SiH4 at 100 Pa for 10 s, then H2 at 100 Pa for 10 s, each followed by 5 s in vacuum.", "method": {"slab": "The slab was cut from the crystal at rev-vdW-DF2's lattice (a = 5.156, b = 3.364, c = 5.600 Å), and is 8.2 Å thick, with its lowest 57% of atoms held and Ni and Si outermost. In rev-vdW-DF2 it had the lowest surface energy, by only 1 to 3%, of 39 endings of 9 low-index faces that aren't polar, each in its smallest cell, at chemical potentials midway between those of the film's equilibria with its two neighbouring solids.", "dft": "Plane-wave PAW DFT in our DFT code. Each adsorbed fragment and each step was calculated alone on a slab about 11 to 14 Å wide. Learned potentials proposed poses and paths, and rev-vdW-DF2 gave the structures and the adsorbates' harmonic vibrations. r²SCAN+rVV10, optB88-vdW and RPBE are single points on those. optB88-vdW is close kin to rev-vdW-DF2, so their agreement shows little. RPBE has no dispersion, and can leave a molecule unbound on those structures, which acts as a false barrier to its landing, so its kinetics means little for bulky precursors.", "network": "The steps were listed by rule: the loss of each ligand, the scissions of small fragments, chosen transfers of H and of ligands, and the ways to volatile products. A step outside that list may be faster. A metal complex or silane that any of our cycles doses is taken only in the pose in which it lands, even where a step makes it on the face. Some have a form that is lower by 0.2 to about 2 eV, so such a step can be far too slow. A larger ligand breaks down only by the one or two routes that a rough search with the learned potential PET-MAD found easiest, and takes H in one order. That choice matters: for one Ru precursor, adding other cycles' carbon fragments cut the growth 7 to 600 times, and the precursor's own deposition thousands of times.", "rates": "Harmonic transition-state theory, on the adsorbates' own modes less a saddle's lowest, with those under 50 cm⁻¹ raised to that, and ideal gases with their full entropy. There's no tunnelling, and equivalent paths count once. Diffusion and a molecule's landing in its adsorbed state are assumed to have no barrier. An atom joins or leaves a solid, with no barrier, as a bare adatom. On a flat face a lone one usually lies well above the solid, so the last ligand may leave more easily at a real step or island. A metal atom can also do so with one of the face's O, as at a kink, and in a further run with one halogen. Either can give etching, which may or may not be real. Where DFT's layers of a compound film's own elements, or of Al or Zn, gather into islands, atoms also pass straight between those and the solids, which can speed etching as well as growth, though a step's values are a lone adatom's. Other atoms first have to leave theirs.", "simulation": "Our own mean-field rate equations, with 15 sites a nm² and nothing fitted to measurements, ran from the clean face for up to 100 cycles. Residues can go on building up for thousands, so even a growth that isn't marked as still changing may later fall, or stop. By-products never return, one with a metal, Si or B but no C or H leaves no faster than its vapour pressure in that functional allows (where it isn't also a reactant, and the calculated solids and 100 Pa of O2 can make it up; RPBE's is often many powers of ten above the others', and can give false etching), and the face keeps its structure. In a cycle, residues stay on top and block the face, and a solid that their chemical potentials favour is only noted. The precursor was also run by itself, on the steps that all its cycles on this face share, and once more with its metal's carbides, nitrides, oxides and phosphides free to grow and one atomic layer of the film within reach. Any carbon of its own can also become graphite, with no barrier, in a third such run, and in no other. In those three its own O, and its N except on a nitride, are crowded as its other fragments are. No other solid has a surface of its own, so the model can miss the growth of an oxide that ends a real window. The cycles ended sooner only where they repeated exactly, or were very slow to integrate. Any others are marked as still changing if their deposit varied by over 5% plus 0.005 atoms a nm² in the last 30, unless they swing. A swing's mean can depend on the time steps. The metal and each calculated compound of the film's two elements can grow, with no barrier to nucleation or to mixing, though a bare metal atom reaches a compound only through its pure solid, and one atomic layer of the earlier film can react in each cycle, or in the whole of a reactant's run by itself. Many windows rest on that depth. Si or B that nothing takes up stays adsorbed, so its dose limits itself by assumption. Bare foreign adatoms that are under 1e-20 a site name no solid, unless the face also holds islands of them, or bare carbon chains.", "crowding": "A fragment's binding weakens as in DFT's layers of it, or of one with the same two or more atoms other than H, and steeply beyond the densest, which a small cell can make too sharp for a large ligand. Any other, and NH3, is raised by the layer's spreading pressure times its van der Waals footprint, and if it's volatile by at most its binding. Any attraction in DFT's layers is left out, unless single atoms gather into islands. A gas with a calculated vapour pressure counts as volatile above 1e-4 Pa, a sharp switch that can itself start or stop the growth. Only this cycle's own layers lend their curves, so another cycle on this face may crowd the same fragment differently. A molecule that may lie on top of the layer takes almost no room, so one that evaporates slowly can pile up past a layer. A metal complex's saddle is raised as its reactants are, and any other by the mean of its two sides. There are no hydrogen bonds between unlike species, so NH3 and H2O are hindered too much. In 5678 of our rev-vdW-DF2 calculations of a fragment or a saddle in a layer of another, made after this rule was chosen, the mean rise was 0.52 eV, and 0.80 eV by this rule, whose mean error was 0.50 eV (77% of the rises' mean size). 40% of those layers were of O, CO, Cl or F, and 75% on pure metals. A full layer can jam, since a step's products need their whole size in it, which can give a false lack of growth. Growth can be very sensitive to those sizes: making one residue 7% smaller cut one cycle's a hundredfold, and giving fragments that differ only in H their own sizes, in place of one, moved some onsets by over 200 K, in several functionals alike. The model also assumes that H crowds only H, that bare metal atoms crowd only each other, that a co-reactant's own O, N, halogen, Si, B, Al or Zn species crowd only each other (but for O beside a halide or oxide precursor), and that all the rest crowd each other. In DFT's layers those groups do crowd each other. The assumption stands in for a real layer's defects and for reactions on top of it, so the groups' amounts can add up to more than a real face holds. One further run has a single group. Where a layer was calculated in two cells, and its lone fragment binds more strongly in the wider one than in the narrower, that gain is left out, as is any smaller repulsion."}, "checks_against_measurements": ["This model missed our pass mark against published processes (70% of each outcome right, and temperatures within 50 K, better than guessing their median and 75% in order). So did an earlier version, whose cases guided its changes. It ran at its own doses, on flat faces, and is fitted to no case, but wasn't built blind to any. Growth counted, self-limited or not, at any temperature that the paper tried, unless one foreign solid stayed favoured. The figures are rev-vdW-DF2's. Its new cases are too few for a pass. Of 6 processes that grew the metal, it grew it in 3, but all of those are just old cases with one more dose. In 6 that grew an oxide or a nitride, it grew no metal, but nothing else either. For 7 precursors, its temperatures of decomposition were a mean 219 K from the published ones (42% of the absolute temperature; +162 K with its sign), or 120 K (23%; +40 K) if their carbon can become graphite, against 85 K for guessing their median. Many of the published ones are only upper bounds, and one is disputed. On the old cases, which are no test of the changes, it grew the metal in 19 of the 24 that did (RPBE in 4, and rev-vdW-DF2 in 2 if every adsorbate crowds every other), and wrongly in 3 of the 11 that didn't. It was off by 78 K (16%; +58 K) in 18 lowest reported temperatures of growth, against 47 K for guessing, and by 267 K (50%; +255 K) in 8 of decomposition, or 126 K (24%; +37 K) with graphite, against 86 K. Temperatures outside 50 to 650 °C count as those ends, and without graphite 9 of the 15 precursors didn't decompose below 650 °C. Most of the processes that grew the metal burn the ligands of Ru, Rh or Ir, and none confirms the model's growth from a chloride, or of a silicide or an aluminide.", "Against the tabulated enthalpies of 26 whole reactions of 12 precursors (halides, carbonyls and RuO₄), for each molecule of precursor, the mean absolute error was 1.57 eV (47% of the mean size) in rev-vdW-DF2, 1.59 (47%) in r²SCAN+rVV10, 1.94 (57%) in optB88-vdW and 1.76 (52%) in RPBE. Every one was too far uphill in every method, so the methods' spread doesn't show this error. VASP repeated three of them in all but RPBE, and was a further 0.05 to 0.36 eV uphill (2% to 13% of the error). In rev-vdW-DF2, 93 differences between them of over 0.3 eV (5.1 on average) were 15% off, and 95% had the right sign. So rev-vdW-DF2 missed our pass mark (0.5 eV and 15%). For 3 that burn two precursors' ligands, the mean absolute error was 5.53 eV (8.9% of the mean size) in rev-vdW-DF2, 4.46 (7.1%) in r²SCAN+rVV10, 5.67 (9.1%) in optB88-vdW and 4.88 (7.8%) in RPBE. So rev-vdW-DF2 missed our pass mark (the same).", "Against 15 barriers of small molecules on Ru, Rh, Ir and NiAl, derived from measurements (three are those of functionals that match molecular beams, one of them RPBE), the mean absolute error was 0.41 eV (46% of the mean size) in rev-vdW-DF2, 0.50 (55%) in r²SCAN+rVV10, 0.35 (39%) in optB88-vdW and 0.16 (18%) in RPBE. On average rev-vdW-DF2 put the 7 from the gas 0.56 eV (77%) too low, the 5 splittings on the surface 0.29 eV (31%) too low and the 3 recombinations 0.28 eV (22%) too high. In rev-vdW-DF2, 29 differences between them of over 0.2 eV (0.87 on average) were 58% off, and 86% had the right sign. So rev-vdW-DF2 missed our pass mark (0.2 eV and 25%, with differences under 50% off and 85% right in sign). RPBE met it. Trends between faces are barely tested. No measured case had a halogen, a precursor or a large ligand, or was on Mo or a silicide.", "Against 9 binding energies of H, O and small molecules on Ru, Rh and Ir, derived from measurements, the mean absolute error was 0.33 eV (29% of the mean size) in rev-vdW-DF2, 0.49 (43%) in r²SCAN+rVV10, 0.33 (29%) in optB88-vdW and 0.29 (25%) in RPBE. In rev-vdW-DF2, all of them were too strong. RPBE's error is mostly that of NH₃ and two alkanes, which it binds too weakly or not at all. In rev-vdW-DF2, 7 differences between them of over 0.2 eV (0.61 on average) were 25% off, and 100% had the right sign. So rev-vdW-DF2 missed our pass mark (0.2 eV and 25%, with differences under 50% off and 85% right in sign). Trends between faces are barely tested. No measured case had a halogen, a precursor or a large ligand, or was on Mo or a compound."], "this_network": {"fragments": 37, "steps": {"with a saddle": 52}, "layers": 11}, "how_steps_are_given": "Each functional's list is the reaction energy and the barrier (electronic, in eV), and log10 of the rate constant per second at 200, 300 and 400 °C. All are for the bare face, and count from reactants that lie apart, so crowding changes them. A rate is the constant times each reactant's coverage, and a landing's is for one site at its dose's pressure. The bonds and the prefactor are rev-vdW-DF2's, and the prefactor goes with the electronic barrier at 300 °C. The lists of fastest steps rank only scissions, chosen transfers and desorption, and not additions or most other reverse steps, which may be faster.", "cycle": {"simulation": "rev-vdW-DF2's at 300 °C", "outcome": "growth, off the film's composition, with solid C favoured; the deposit rises steeply with a longer dose of Ni(CH2CHCH2)2, to several layers", "its last cycle's balance for each Ni atom, to two figures, without traces but with side reactions, which an endless supply of gas can make huge": "Ni(CH2CHCH2)2(g) + 2 SiH4(g) → NiSi2(s) + 2.9 C2H2(g) + 5.9 H2(g)", "route": "One closed route along that cycle's net flows, for one unit of NiSi2. Others run beside it, so its net reaction needn't be the balance. On balance this route takes up no H2.", "net": {"reaction": "Ni(CH2CHCH2)2(g) + 2 SiH4(g) → NiSi2(s) + 3 C2H2(g) + 6 H2(g)", "electronic energy, and free energy at 200, 300 and 400 °C with each gas at 1 bar, in eV": {"rev-vdW-DF2": [4.76, 0.39, -0.38, -1.16], "r²SCAN+rVV10": [5.23, 0.85, 0.08, -0.7], "optB88-vdW": [4.91, 0.53, -0.23, -1.02], "RPBE": [4.89, 0.52, -0.25, -1.03]}, "agreement": "The functionals disagree on the sign at 300 °C, where they differ by up to 0.46 eV, or 196% of its mean size.", "by_other_methods": {"about": "Enthalpy at 298 K, partly from measurement. The gases and the solid's free atoms are in each method, in Gaussians, with rev-vdW-DF2's vibrations. The atoms condense by their elements' measured enthalpies of sublimation (CRC Handbook, 2000), and a compound forms from its elements in rev-vdW-DF2. It has no spin–orbit coupling, whose lowering of a heavy atom would put deposition further downhill. No rate or simulation uses it. Against the tabulated enthalpies of 12 reductions of gaseous halides and oxides by H₂, the mean absolute error was 0.46 eV (20% of the mean size) in ωB97M-V, 0.55 (23%) in ωB97M(2) and 0.35 (15%) in CCSD(T). So ωB97M-V missed our pass mark (0.5 eV and 15%). On the 26 reactions by which the slabs' methods were checked, the mean absolute error was 0.72 eV (21% of the mean size) in ωB97M-V, 0.85 (25%) in ωB97M(2) and 0.32 (9.4%) in CCSD(T). On the 3 that burn ligands, the mean absolute error was 1.68 eV (2.7% of the mean size) in ωB97M-V, 1.68 (2.7%) in ωB97M(2) and 0.32 (2.1%) in CCSD(T) (on the 1 that gave a value). No scored case had Rh or Ir. The double hybrid ωB97M(2) can break down on Ni and Co complexes: it gives 4.0 eV for Ni(CO)4 → Ni + 4 CO, over twice CCSD(T)'s 1.9. No scored case had Co.", "enthalpy_at_25_°C_eV": {"CCSD(T)": 3.74, "ωB97M-V": 3.42, "ωB97M(2)": 5.02}}}, "doses": [{"dose": "Ni(CH2CHCH2)2", "sum": "Ni(CH2CHCH2)2(g) + 2 Si* → NiSi2(s) + 3 C2H2(g) + 2 H2(g)", "steps": [{"step": "Ni(CH2CHCH2)2(g) → Ni(CH2CHCH2)2*", "rev-vdW-DF2": [-3.2, 0.0, 3.8, 3.8, 3.8], "r²SCAN+rVV10": [-3.56, 0.0, 3.8, 3.8, 3.8], "optB88-vdW": [-3.25, 0.0, 3.8, 3.8, 3.8], "RPBE": [-1.78, 0.0, 3.8, 3.8, 3.8]}, {"step": "Ni(CH2CHCH2)2* → Ni(CH2CHCH2)* + CH2CHCH2*", "rev-vdW-DF2": [-1.67, 0.6, 6.6, 7.7, 8.4], "r²SCAN+rVV10": [-1.85, 0.63, 6.3, 7.4, 8.1], "optB88-vdW": [-1.61, 0.67, 5.8, 7.0, 7.8], "RPBE": [-1.55, 0.82, 4.3, 5.7, 6.7], "bonds_at_the_saddle": "Ni–C 2.45 Å", "log10_prefactor": 12.9}, {"step": "Ni(CH2CHCH2)* → Ni* + CH2CHCH2*", "rev-vdW-DF2": [-0.61, 0.9, 2.8, 4.4, 5.6], "r²SCAN+rVV10": [-0.73, 0.92, 2.5, 4.3, 5.5], "optB88-vdW": [-0.56, 0.96, 2.1, 3.9, 5.2], "RPBE": [-0.5, 1.05, 1.2, 3.1, 4.5], "bonds_at_the_saddle": "Ni–C 3.09 Å", "log10_prefactor": 12.3}, {"step": "CH2CHCH2* → CH2CHCH* + H*", "times": "2", "rev-vdW-DF2": [0.37, 1.31, 1.2, 3.3, 4.8], "r²SCAN+rVV10": [0.28, 1.34, 0.8, 3.0, 4.6], "optB88-vdW": [0.37, 1.38, 0.4, 2.6, 4.2], "RPBE": [0.34, 1.39, 0.3, 2.6, 4.2], "bonds_at_the_saddle": "C–H 1.76 Å", "log10_prefactor": 14.8}, {"step": "CH2CHCH* → CHCHCH* + H*", "times": "2", "rev-vdW-DF2": [-0.31, 0.84, 5.8, 7.1, 8.0], "r²SCAN+rVV10": [-0.37, 0.89, 5.2, 6.6, 7.6], "optB88-vdW": [-0.37, 0.87, 5.4, 6.8, 7.7], "RPBE": [-0.31, 0.9, 5.1, 6.5, 7.5], "bonds_at_the_saddle": "C–H 1.58 Å", "log10_prefactor": 14.4}, {"step": "CHCHCH* → C2H2* + CH*", "times": "2", "rev-vdW-DF2": [0.18, 1.6, -3.5, -0.6, 1.4], "r²SCAN+rVV10": [0.06, 1.6, -3.4, -0.6, 1.4], "optB88-vdW": [0.27, 1.67, -4.2, -1.2, 0.9], "RPBE": [0.25, 1.78, -5.3, -2.2, 0.1], "bonds_at_the_saddle": "C–C 2.24 Å", "log10_prefactor": 13.5}, {"step": "2 CH* → C2H2*", "rev-vdW-DF2": [-0.19, 1.48, -3.1, -0.3, 1.6], "r²SCAN+rVV10": [-0.15, 1.59, -4.2, -1.2, 0.9], "optB88-vdW": [-0.2, 1.5, -3.3, -0.5, 1.5], "RPBE": [-0.3, 1.45, -2.7, 0.0, 1.9], "bonds_at_the_saddle": "C–C 2.11 Å", "log10_prefactor": 12.7}, {"step": "C2H2* → C2H2(g)", "times": "3", "rev-vdW-DF2": [2.81, 2.81, -11.8, -6.8, -3.2], "r²SCAN+rVV10": [3.17, 3.17, -15.7, -9.9, -5.9], "optB88-vdW": [2.72, 2.72, -10.8, -5.9, -2.5], "RPBE": [2.24, 2.24, -5.7, -1.7, 1.1], "log10_prefactor": 18.0}, {"step": "2 H* → H2*", "times": "2", "rev-vdW-DF2": [1.15, 1.33, -0.4, 2.0, 3.7], "r²SCAN+rVV10": [1.43, 1.52, -2.3, 0.4, 2.3], "optB88-vdW": [1.15, 1.39, -1.0, 1.5, 3.2], "RPBE": [1.08, 1.35, -0.6, 1.8, 3.5], "bonds_at_the_saddle": "H–H 0.88 Å", "log10_prefactor": 13.7}, {"step": "H2* → H2(g)", "times": "2", "rev-vdW-DF2": [0.07, 0.07, 10.9, 10.9, 10.8], "r²SCAN+rVV10": [0.06, 0.06, 11.0, 11.0, 10.9], "optB88-vdW": [0.08, 0.08, 10.7, 10.7, 10.7], "RPBE": [-0.02, 0.0, 11.8, 11.6, 11.4], "log10_prefactor": 11.5}, {"step": "Ni* → Ni(s)", "reaction_energy_eV": {"rev-vdW-DF2": 0.51, "r²SCAN+rVV10": 0.51, "optB88-vdW": 0.49, "RPBE": 0.59}}, {"step": "1/2 Ni(s) + Si* → 1/2 NiSi2(s)", "times": "2", "reaction_energy_eV": {"rev-vdW-DF2": -0.02, "r²SCAN+rVV10": 0.07, "optB88-vdW": -0.04, "RPBE": 0.0}}]}, {"dose": "SiH4", "sum": "2 SiH4(g) → 4 H2(g) + 2 Si*", "steps": [{"step": "SiH4(g) → SiH4*", "times": "2", "rev-vdW-DF2": [-0.27, 0.0, 5.2, 5.1, 5.1], "r²SCAN+rVV10": [-0.28, 0.0, 5.2, 5.1, 5.1], "optB88-vdW": [-0.31, 0.0, 5.2, 5.1, 5.1], "RPBE": [0.13, 0.13, 2.6, 3.0, 3.4]}, {"step": "SiH4* → SiH3* + H*", "times": "2", "rev-vdW-DF2": [-1.21, 0.2, 9.3, 9.7, 9.9], "r²SCAN+rVV10": [-1.43, 0.15, 9.8, 10.1, 10.3], "optB88-vdW": [-1.19, 0.25, 8.8, 9.2, 9.5], "RPBE": [-1.19, 0.25, 8.8, 9.2, 9.5], "bonds_at_the_saddle": "Si–H 1.55 Å", "log10_prefactor": 11.4}, {"step": "SiH3* → SiH2* + H*", "times": "2", "rev-vdW-DF2": [-0.44, 0.41, 8.4, 9.1, 9.5], "r²SCAN+rVV10": [-0.56, 0.31, 9.4, 9.9, 10.3], "optB88-vdW": [-0.39, 0.54, 7.0, 7.9, 8.6], "RPBE": [-0.4, 0.5, 7.4, 8.2, 8.8], "bonds_at_the_saddle": "Si–H 2.18 Å", "log10_prefactor": 12.6}, {"step": "SiH2* → SiH* + H*", "times": "2", "rev-vdW-DF2": [-0.92, 0.3, 9.6, 10.0, 10.4], "r²SCAN+rVV10": [-1.16, 0.25, 10.1, 10.5, 10.8], "optB88-vdW": [-0.81, 0.41, 8.3, 9.0, 9.5], "RPBE": [-0.87, 0.34, 9.1, 9.6, 10.0], "bonds_at_the_saddle": "Si–H 1.81 Å", "log10_prefactor": 12.7}, {"step": "SiH* → Si* + H*", "times": "2", "rev-vdW-DF2": [-0.28, 0.56, 7.5, 8.5, 9.2], "r²SCAN+rVV10": [-0.32, 0.56, 7.5, 8.5, 9.2], "optB88-vdW": [-0.27, 0.62, 6.9, 8.0, 8.8], "RPBE": [-0.26, 0.6, 7.1, 8.2, 8.9], "bonds_at_the_saddle": "Si–H 2.02 Å", "log10_prefactor": 13.5}, {"step": "2 H* → H2*", "times": "4", "values": "as above"}, {"step": "H2* → H2(g)", "times": "4", "values": "as above"}]}]}, "competing_reactions": {"fastest_steps_of_each_reactant_and_ligand": {"Ni(CH2CHCH2)2*": [{"step": "Ni(CH2CHCH2)2* → Ni(CH2CHCH2)* + CH2CHCH2*", "values": "as above"}, {"step": "Ni(CH2CHCH2)2* → Ni(CH2CHCH2)(CH2CHCH)* + H*", "rev-vdW-DF2": [-0.7, 1.21, 1.9, 3.8, 5.2], "r²SCAN+rVV10": [-0.88, 1.24, 1.6, 3.6, 5.0], "optB88-vdW": [-0.68, 1.21, 1.9, 3.8, 5.2], "RPBE": [-0.64, 1.26, 1.4, 3.4, 4.9], "bonds_at_the_saddle": "C–H 1.66 Å", "log10_prefactor": 14.5}, {"step": "Ni(CH2CHCH2)2* + H* → Ni(CH2CHCH2)* + CH3CHCH2*", "rev-vdW-DF2": [-1.08, 1.5, -2.4, 0.4, 2.3], "r²SCAN+rVV10": [-1.1, 1.76, -5.1, -1.9, 0.4], "optB88-vdW": [-1.05, 1.55, -2.9, 0.0, 2.0], "RPBE": [-1.13, 1.68, -4.3, -1.2, 0.9], "bonds_at_the_saddle": "Ni–C 2.15 Å, C–H 1.85 Å", "log10_prefactor": 13.6}, {"step": "Ni(CH2CHCH2)2* → Ni(CH2CHCH2)2(g)", "rev-vdW-DF2": [3.2, 3.2, -15.1, -9.3, -5.3], "r²SCAN+rVV10": [3.56, 3.56, -18.9, -12.4, -7.9], "optB88-vdW": [3.25, 3.25, -15.6, -9.7, -5.6], "RPBE": [1.78, 1.78, 0.0, 3.2, 5.3], "log10_prefactor": 18.9}], "SiH4*": [{"step": "SiH4* → SiH4(g)", "rev-vdW-DF2": [0.27, 0.27, 11.3, 11.6, 11.8], "r²SCAN+rVV10": [0.28, 0.28, 11.2, 11.5, 11.7], "optB88-vdW": [0.31, 0.31, 10.9, 11.3, 11.5], "RPBE": [-0.13, 0.0, 13.0, 13.1, 13.1], "log10_prefactor": 14.0}, {"step": "SiH4* → SiH3* + H*", "values": "as above"}], "H2*": [{"step": "H2* → H2(g)", "values": "as above"}, {"step": "H2* → 2 H*", "rev-vdW-DF2": [-1.15, 0.18, 7.8, 8.0, 8.2], "r²SCAN+rVV10": [-1.43, 0.09, 8.8, 8.9, 8.9], "optB88-vdW": [-1.15, 0.25, 7.1, 7.5, 7.7], "RPBE": [-1.08, 0.28, 6.8, 7.2, 7.5], "bonds_at_the_saddle": "H–H 0.88 Å", "log10_prefactor": 9.6}], "CH2CHCH2*": [{"step": "CH2CHCH2* → CH2CHCH* + H*", "values": "as above"}]}, "the_precursor_alone": {"about": "One dose and purge of the precursor on the clean face at 400 °C, in rev-vdW-DF2's simulation.", "gases_given_off_less_taken_up_per_nm2": {"C2H2(g)": 67, "H2(g)": 50, "Ni(CH2CHCH2)2(g)": -24, "CH3CHCH2(g)": 0.72, "CH3(g)": 0.027}, "left_on_each_nm2": {"Ni*": 7.8, "C2*": 3.5, "C*": 0.24}, "one_of_its_routes": "Ni(CH2CHCH2)2(g) → Ni* + 3 C2H2(g) + 2 H2(g)", "steps": [{"step": "Ni(CH2CHCH2)2(g) → Ni(CH2CHCH2)2*", "values": "as above"}, {"step": "Ni(CH2CHCH2)2* → Ni(CH2CHCH2)* + CH2CHCH2*", "values": "as above"}, {"step": "Ni(CH2CHCH2)* → Ni(CH2CHCH)* + H*", "rev-vdW-DF2": [-0.17, 1.23, 1.3, 3.3, 4.8], "r²SCAN+rVV10": [-0.31, 1.22, 1.5, 3.5, 4.9], "optB88-vdW": [-0.14, 1.3, 0.5, 2.7, 4.3], "RPBE": [-0.03, 1.38, -0.3, 2.1, 3.7], "bonds_at_the_saddle": "C–H 1.75 Å", "log10_prefactor": 14.2}, {"step": "Ni(CH2CHCH)* → Ni* + CH2CHCH*", "rev-vdW-DF2": [-0.07, 0.68, 5.5, 6.7, 7.6], "r²SCAN+rVV10": [-0.13, 0.59, 6.4, 7.5, 8.3], "optB88-vdW": [-0.06, 0.73, 5.0, 6.3, 7.3], "RPBE": [-0.12, 0.74, 4.9, 6.2, 7.2], "bonds_at_the_saddle": "Ni–C 2.69 Å", "log10_prefactor": 12.8}, {"step": "CH2CHCH2* → CH2CHCH* + H*", "values": "as above"}, {"step": "CH2CHCH* → CHCHCH* + H*", "times": "2", "values": "as above"}, {"step": "CHCHCH* → C2H2* + CH*", "times": "2", "values": "as above"}, {"step": "2 CH* → C2H2*", "values": "as above"}, {"step": "C2H2* → C2H2(g)", "times": "3", "values": "as above"}, {"step": "2 H* → H2*", "times": "2", "values": "as above"}, {"step": "H2* → H2(g)", "times": "2", "values": "as above"}]}, "by_thermodynamics": {"about": "Each reactant's most favourable overall reaction by itself or with the film, whatever its rate, among the calculated solids and this network's gases, by rev-vdW-DF2's free energy at 300 °C.", "Ni(CH2CHCH2)2": {"reaction": "13 NiSi(s) + Ni(CH2CHCH2)2(g) → 7 Ni2Si(s) + 6 SiC(s) + 5 H2(g)", "electronic energy, and free energy at 200, 300 and 400 °C with each gas at 1 bar, in eV": {"rev-vdW-DF2": [-2.92, -5.7, -6.09, -6.47], "r²SCAN+rVV10": [-3.6, -6.38, -6.77, -7.15], "optB88-vdW": [-3.31, -6.09, -6.49, -6.87], "RPBE": [-0.91, -3.69, -4.08, -4.46]}, "agreement": "The functionals agree on the sign at 300 °C, where they differ by up to 2.69 eV, or 46% of its mean size."}, "SiH4": {"reaction": "NiSi(s) + SiH4(g) → NiSi2(s) + 2 H2(g)", "electronic energy, and free energy at 200, 300 and 400 °C with each gas at 1 bar, in eV": {"rev-vdW-DF2": [-0.23, -0.75, -0.85, -0.95], "r²SCAN+rVV10": [-0.29, -0.81, -0.91, -1.01], "optB88-vdW": [-0.08, -0.61, -0.7, -0.8], "RPBE": [-0.02, -0.54, -0.64, -0.74]}, "agreement": "The functionals agree on the sign at 300 °C, where they differ by up to 0.27 eV, or 35% of its mean size."}, "H2": "none"}, "decomposition_in_the_gas": {"method": "Single points in Gaussian bases in our DFT code, on PBE0-D3(BJ) structures, for the single steps that a search with the learned potential OrbMol-v2 found likeliest. Saddles have transition-state theory's rates, and bonds that break without one a ceiling, from rejoining at every collision. The rates are for 10 Pa of the vapour in 100 Pa of N2, and are forward ones alone, so less is lost where the products rejoin. Surfaces, chains and routes of several steps aren't counted, and can be far faster. Against 5 measured rates of silanes' and aluminium alkyls' eliminations at high pressure, the rates were off by a mean factor of 18.1 in ωB97M-V, 19.8 in PBE0-D3(BJ) and 86.0 in r²SCAN-D4. As free-energy barriers, in ωB97M-V, 8 differences between them of over 0.2 eV (0.68 on average) were 29% off, and 100% had the right sign. So ωB97M-V missed our pass mark (tenfold, with differences under 50% off and 85% right in sign). No transition metal's rate was checked, nor the slowing at low pressure. These rates aren't in the simulation.", "Ni(CH2CHCH2)2": {"fastest_at_400_°C": "Ni(CH2CHCH2)2 → Ni + CH2CHCH2CH2CHCH2", "doubts": ["Some of these results are doubtful; see the notes after them."], "log10 of a ceiling on the calculated channels' forward rate per second at 200, 300 and 400 °C": {"ωB97M-V": [-9.1, -4.5, -1.2], "PBE0-D3(BJ)": [-11.0, -6.0, -2.5], "r²SCAN-D4": [-18.6, -11.8, -7.0], "ωB97M(2)": [-25.7, -17.7, -12.1], "CCSD(T)": [-18.4, -12.1, -7.7]}, "notes_on_the_results": {"doubts": ["The fastest channel, Ni(CH2CHCH2)2 → Ni + CH2CHCH2CH2CHCH2, needs a change of spin, so its real rate may be lower by many powers of ten.", "ωB97M-V's energy of Ni(CH2CHCH2)2 → Ni + CH2CHCH2CH2CHCH2 is 84 kJ/mol below CCSD(T)'s 334 (both electronic), so the main value is unsure.", "The energy of Ni(CH2CHCH2)2 → Ni + CH2CHCH2CH2CHCH2 by ωB97M(2) lies 66 kJ/mol outside the other functionals' 250 to 357 (all electronic). Either side may be wrong."]}}, "SiH4": {"fastest_at_400_°C": "SiH4 → SiH2 + H2", "doubts": ["This molecule is one of the check's. At 837 °C and high pressure, ωB97M-V's rate for single molecules is 7.4 times too slow."], "log10 of the calculated channels' forward rate per second at 200, 300 and 400 °C": {"ωB97M-V": [-13.9, -9.4, -6.3], "PBE0-D3(BJ)": [-14.8, -10.2, -6.9], "r²SCAN-D4": [-15.2, -10.5, -7.2], "ωB97M(2)": [-14.9, -10.2, -7.0], "CCSD(T)": [-14.4, -9.8, -6.7]}}, "H2": {"fastest_at_400_°C": "H2 → 2 H", "log10 of a ceiling on the calculated channels' forward rate per second at 200, 300 and 400 °C": {"ωB97M-V": [-39.8, -31.6, -25.8], "PBE0-D3(BJ)": [-38.0, -30.1, -24.5], "r²SCAN-D4": [-39.4, -31.3, -25.6], "ωB97M(2)": [-39.8, -31.6, -25.8], "CCSD(T)": [-40.2, -31.9, -26.1]}}}}, "simulated_growth": {"about": "Simulated every 25 °C. Growth is the metal's atoms a nm² in the last cycle, and counts from 0.15. It's unlimited, as in chemical vapour deposition, if it's over 30 or if a dose of the precursor by itself still deposits over a quarter as much after 200 to 1,900 s of it, on the shared steps, which lack any traps or routes that this cycle's add. That deposit may then still be changing, by tenfold or more. What one reactant deposits otherwise is named at about that share, and etching is a net loss of the metal. Such rates assume an endless supply of gas. Self-limited growth needn't be saturated, since the cycle may clear the residues that stop a reactant by itself. A window is where growth is self-limited, the metal's share of the deposit is within 9 at.% of the film's, the precursor doesn't go on depositing with its residues, and no foreign solid is named. One is named only if it's favoured at the end of every dose (in unlimited growth, of the precursor's), among the elements and the incomplete set of compounds, nearly all binary, that were calculated. The face also has to hold over one atom a nm² of each of its foreign elements, even if only in whole ligands, so a solid may be favoured within a window too. Of several, the one that gains most for each of its atoms is named, though another may be more stable. Wherever growth passed those tests as self-limited, up to five cycles were also run with the precursor's dose 100 times as long, and likewise with that of any co-reactant with Al or Zn. The precursor's part of a deposit is its metal, and that co-reactant's is all the rest. Unless that part was then under 4.5 atoms a nm², or under 7.5 times the usual growth, whole runs followed with the dose 10 and 100 times as long, and one that swings gives its mean. A rise from one length to the next is steep if each usual dose's length adds over 0.15 atoms a nm², and over a quarter of the usual growth. Growth doesn't count as self-limited where that part passes 45 atoms a nm² (80 for the precursor on a metal, with a co-reactant of Si or B, or with one of Al or Zn where the precursor alone deposits under 0.15) with or after a steep rise, even if it then levels off. Where the hundredfold dose gave under 45, but over 13.5 and over 22.5 times the usual growth, a dose 1,000 times as long was run too, which counts only if its own rise is steep. All those runs start from the clean face, which a longer dose can poison sooner, so a rise can be missed. The amounts are given up to 400 °C, and not for the further runs. All four functionals put every checked deposition from a halide, a carbonyl or RuO4 too far uphill, by about half of its enthalpy's mean size, so a lack of growth, or etching, may be false even where they agree.", "doubt": "Any metal from the precursor by itself grows at this compound face's rates, though it would soon cover the face, so such growth may be false. The precursor's carbon has no sink in the model's main runs, so any that stays shuts the face, and limits the growth by assumption. A lack of deposition by the precursor alone, or a window's upper end, is therefore no sign that it's stable. In the other limit, if its carbon can also become graphite with no barrier, which may be too easy, the precursor alone first goes on depositing at 325 °C in rev-vdW-DF2. Only bare C atoms and chains become graphite, so any other fragments can jam the face, and delay that by over 100 K. Growth counts as self-limited at 350 to 375 °C in rev-vdW-DF2; 350 °C in r²SCAN+rVV10, but may not be saturated, since at up to 100 K less the deposit rises steeply with a longer dose. In rev-vdW-DF2 at 375 to 400 °C a dose converts or removes nearly all of the main solid in the one layer within reach, so with a deeper reach it might go on.", "rev-vdW-DF2": {"outcomes": {"50 °C": "no growth of NiSi", "75 to 200 °C": "no growth of NiSi, with solid C favoured", "225 °C": "self-limited growth, with solid C favoured", "250 to 275 °C": "self-limited growth, off the film's composition, with solid C favoured", "300 °C": "growth, off the film's composition, with solid C favoured; the deposit rises steeply with a longer dose of Ni(CH2CHCH2)2, to several layers", "325 °C": "growth, off the film's composition, with solid SiC favoured; the deposit rises steeply with a longer dose of Ni(CH2CHCH2)2, to several layers; the precursor by itself deposits more if its residues can form Ni3C (which is unstable to its elements at 300 °C, and so stands for an impure film)", "350 °C": "self-limited growth, off the film's composition, with solid SiC favoured; the precursor by itself deposits more if its residues can form Ni3C (which is unstable to its elements at 300 °C, and so stands for an impure film)", "375 °C": "self-limited growth, off the film's composition; a dose converts or removes nearly all of the main solid within reach, so the amounts may depend on that assumed depth; the precursor by itself deposits more if its residues can form Ni3C (which is unstable to its elements at 300 °C, and so stands for an impure film)", "400 to 525 °C": "unlimited growth, off the film's composition, with solid C favoured; a dose converts or removes nearly all of the main solid within reach, so the amounts may depend on that assumed depth; the precursor by itself deposits more if its residues can form Ni3C (which is unstable to its elements at 300 °C, and so stands for an impure film)", "550 to 600 °C": "unlimited growth, off the film's composition, with solid C favoured; the precursor by itself deposits more if its residues can form Ni3C (which is unstable to its elements at 300 °C, and so stands for an impure film)", "625 to 650 °C": "unlimited growth, with solid C favoured; the precursor by itself deposits more if its residues can form Ni3C (which is unstable to its elements at 300 °C, and so stands for an impure film)"}, "°C": [100, 150, 200, 250, 300, 350, 400], "Ni in a cycle": [0, 0, 0.047, 0.42, 3.1, 14, 49], "Si in a cycle": [0, 0.0099, 0.047, 0.82, 6.1, 28, 98], "Ni from the precursor alone, with no sink for its carbon": [0, 0, 0, 0.03, 0.052, 0.97, 3.9], "the same if its residues can form solids": [0, 0, 0, 0.029, 0.52, 7.7, 51], "Ni from the precursor alone, if its residues can form solids, and its carbon graphite, with no barrier": [0, 0, 0, 0.029, 0.058, 1.5, 4.6], "atoms a nm² in a cycle with longer doses of Ni(CH2CHCH2)2": {"250 °C": {"times as long": [1, 10, 100], "Ni": [0.42, 1.7, 13], "Si": [0.82, 3.3, 16]}, "275 °C": {"times as long": [1, 10, 100, 1000], "Ni": [1.1, 5.6, 28, 67], "Si": [2.1, 11, 55, 130]}, "300 °C": {"times as long": [1, 10, 100], "Ni": [3.1, 17, 56], "Si": [6.1, 34, 110]}, "325 °C": {"times as long": [1, 10, 100], "Ni": [7.0, 41, 76], "Si": [14, 82, 150]}}, "C left in broken ligands by its first dose": [11, 17, 19, 19, 16, 7.7, 7.3], "at_200_°C_where_the_cycles_give_no_growth": {"left_on_each_nm2": {"SiCH2CHCH2*": 3.6, "CHCHCH*": 2.4, "H*": 1.7, "CH2*": 0.83}, "most_limiting_step": "CHCHCH* → C2H2* + CH*, in the dose and purge of SiH4. Its barrier on the bare face is 1.60 eV. Made ten times faster both ways, it raises the growth a few cycles later from 0.047 to 0.12, the most of 19 tried that pile up no residue. Over the last 20 of 200 more cycles the mean growth is 0.11 with that haste, and 0.047 without."}}, "r²SCAN+rVV10": {"outcomes": {"50 to 75 °C": "no growth of NiSi", "100 °C": "no growth of NiSi, with solid SiC favoured", "125 to 225 °C": "no growth of NiSi, with solid C favoured", "250 to 300 °C": "self-limited growth, off the film's composition, with solid C favoured", "325 °C": "growth, off the film's composition, with solid SiC favoured; the deposit rises steeply with a longer dose of Ni(CH2CHCH2)2, to several layers", "350 °C": "self-limited growth, off the film's composition, with solid SiC favoured; a dose converts or removes nearly all of the main solid within reach, so the amounts may depend on that assumed depth", "375 to 400 °C": "unlimited growth, off the film's composition, with solid C favoured; a dose converts or removes nearly all of the main solid within reach, so the amounts may depend on that assumed depth", "425 to 525 °C": "unlimited growth, off the film's composition, with solid C favoured; a dose converts or removes nearly all of the main solid within reach, so the amounts may depend on that assumed depth; the precursor by itself deposits more if its residues can form Ni3C (which is unstable to its elements at 300 °C, and so stands for an impure film)", "550 to 625 °C": "unlimited growth, off the film's composition, with solid C favoured; the precursor by itself deposits more if its residues can form Ni3C (which is unstable to its elements at 300 °C, and so stands for an impure film)", "650 °C": "unlimited growth, with solid C favoured; the precursor by itself deposits more if its residues can form Ni3C (which is unstable to its elements at 300 °C, and so stands for an impure film)"}, "°C": [100, 150, 200, 250, 300, 350, 400], "Ni in a cycle": [0, 0, 0.012, 0.37, 3.0, 17, 48], "Si in a cycle": [0, 0, 0.016, 0.74, 6.0, 34, 95], "Ni from the precursor alone, with no sink for its carbon": [0, 0, 0.0072, 0.023, 0.046, 0.8, 2.5], "the same if its residues can form solids": [0, 0, 0.0072, 0.023, 0.03, 0.88, 8.7], "Ni from the precursor alone, if its residues can form solids, and its carbon graphite, with no barrier": [0, 0, 0.0072, 0.023, 0.029, 0.9, 3.6], "atoms a nm² in a cycle with longer doses of Ni(CH2CHCH2)2": {"275 °C": {"times as long": [1, 10, 100], "Ni": [1.1, 5.6, 16], "Si": [2.2, 11, 15]}, "300 °C": {"times as long": [1, 10, 100], "Ni": [3.0, 18, 30], "Si": [6.0, 36, 53]}, "325 °C": {"times as long": [1, 10, 100], "Ni": [7.8, 42, 66], "Si": [16, 83, 130]}}, "earlier_cycles_that_did_grow_where_the_last_doesn't,_if_ten_or_more": {"225 °C": 15}, "C left in broken ligands by its first dose": [11, 16, 18, 19, 17, 8.3, 8.1], "at_225_°C_where_the_cycles_give_no_growth": {"left_on_each_nm2": {"CH2*": 4.8, "SiCH2CHCH2*": 3.6, "H*": 2.6, "CHCHCH*": 1.2}, "most_limiting_step": "2 H* → H2*, in the dose and purge of SiH4. Its barrier on the bare face is 1.52 eV. Made ten times faster both ways, it raises the growth a few cycles later from 0.13 to 0.22, the most of 16 tried that pile up no residue. Over the last 20 of 200 more cycles the mean growth is 0.22 with that haste, and 0.13 without."}}, "optB88-vdW": {"outcomes": {"50 to 75 °C": "no growth of NiSi", "100 to 225 °C": "no growth of NiSi, with solid C favoured", "250 to 275 °C": "self-limited growth, off the film's composition, with solid C favoured", "300 °C": "growth, off the film's composition, with solid C favoured; the deposit rises steeply with a longer dose of Ni(CH2CHCH2)2, to several layers", "325 to 350 °C": "growth, off the film's composition, with solid SiC favoured; the deposit rises steeply with a longer dose of Ni(CH2CHCH2)2, to several layers; the precursor by itself deposits more if its residues can form Ni3C (which is unstable to its elements at 300 °C, and so stands for an impure film)", "375 °C": "growth, off the film's composition; a dose converts or removes nearly all of the main solid within reach, so the amounts may depend on that assumed depth; the deposit rises steeply with a longer dose of Ni(CH2CHCH2)2, to several layers; the precursor by itself deposits more if its residues can form Ni3C (which is unstable to its elements at 300 °C, and so stands for an impure film)", "400 to 500 °C": "unlimited growth, off the film's composition, with solid C favoured; a dose converts or removes nearly all of the main solid within reach, so the amounts may depend on that assumed depth; the precursor by itself deposits more if its residues can form Ni3C (which is unstable to its elements at 300 °C, and so stands for an impure film)", "525 to 600 °C": "unlimited growth, off the film's composition, with solid C favoured; the precursor by itself deposits more if its residues can form Ni3C (which is unstable to its elements at 300 °C, and so stands for an impure film)", "625 to 650 °C": "unlimited growth, with solid C favoured; the precursor by itself deposits more if its residues can form Ni3C (which is unstable to its elements at 300 °C, and so stands for an impure film)"}, "°C": [100, 150, 200, 250, 300, 350, 400], "Ni in a cycle": [0, 0, 0.031, 0.34, 1.9, 10, 38], "Si in a cycle": [0, 0, 0.031, 0.5, 3.8, 20, 77], "Ni from the precursor alone, with no sink for its carbon": [0, 0, 0, 0.022, 0.091, 1.1, 4.9], "the same if its residues can form solids": [0, 0, 0, 0.019, 0.1, 5.2, 32], "Ni from the precursor alone, if its residues can form solids, and its carbon graphite, with no barrier": [0, 0, 0, 0.022, 0.092, 1.2, 6.2], "atoms a nm² in a cycle with longer doses of Ni(CH2CHCH2)2": {"250 °C": {"times as long": [1, 10, 100], "Ni": [0.34, 1.1, 7.0], "Si": [0.5, 1.1, 7.1]}, "275 °C": {"times as long": [1, 10, 100, 1000], "Ni": [0.72, 3.5, 22, 44], "Si": [1.4, 6.8, 34, 80]}, "300 °C": {"times as long": [1, 10, 100], "Ni": [1.9, 11, 58], "Si": [3.8, 21, 120]}, "325 °C": {"times as long": [1, 10, 100], "Ni": [4.9, 29, 75], "Si": [9.8, 58, 150]}, "350 °C": {"times as long": [1, 10, 100], "Ni": [10, 58, 100], "Si": [20, 120, 210]}, "375 °C": {"times as long": [1, 10, 100], "Ni": [20, 74, 190], "Si": [40, 150, 380]}}, "still_changing_in_the_last_cycle": "200 °C", "earlier_cycles_that_did_grow_where_the_last_doesn't,_if_ten_or_more": {"225 °C": 22}, "C left in broken ligands by its first dose": [11, 14, 19, 19, 16, 7.7, 7.0], "at_225_°C_where_the_cycles_give_no_growth": {"left_on_each_nm2": {"SiCH2CHCH2*": 3.6, "CHCHCH*": 2.5, "H*": 1.6, "CH2*": 0.47}, "most_limiting_step": "CHCHCH* → C2H2* + CH*, in the dose and purge of SiH4. Its barrier on the bare face is 1.67 eV. Made ten times faster both ways, it raises the growth a few cycles later from 0.13 to 0.25, the most of 18 tried that pile up no residue. Over the last 20 of 200 more cycles the mean growth is 0.26 with that haste, and 0.13 without."}}, "RPBE": {"outcomes": {"50 to 100 °C": "no growth of NiSi", "125 to 300 °C": "no growth of NiSi, with solid C favoured", "325 to 350 °C": "self-limited growth, with solid C favoured", "375 °C": "unlimited growth, with solid C favoured", "400 °C": "unlimited growth, with solid C favoured; the precursor by itself deposits more if its residues can form Ni3C (which is unstable to its elements at 300 °C, and so stands for an impure film)", "425 to 475 °C": "unlimited growth, with solid C favoured", "500 to 550 °C": "unlimited growth, with solid C favoured; the precursor by itself deposits more if its residues can form Ni3C (which is unstable to its elements at 300 °C, and so stands for an impure film)", "575 to 625 °C": "unlimited growth, off the film's composition, with solid C favoured; the precursor by itself deposits more if its residues can form Ni3C (which is unstable to its elements at 300 °C, and so stands for an impure film)", "650 °C": "unlimited growth, with solid C favoured; the precursor by itself deposits more if its residues can form Ni3C (which is unstable to its elements at 300 °C, and so stands for an impure film)"}, "°C": [100, 150, 200, 250, 300, 350, 400], "Ni in a cycle": [0, 0.0061, 0.022, 0.01, 0.068, 1.1, 1.8], "Si in a cycle": [0, 0, 0.025, 0.015, 0.07, 1.0, 1.8], "Ni from the precursor alone, with no sink for its carbon": [0, 0, 0, 0, 0, 0.099, 1.4], "the same if its residues can form solids": [0, 0, 0, 0, 0, 0.11, 1.9], "Ni from the precursor alone, if its residues can form solids, and its carbon graphite, with no barrier": [0, 0, 0, 0, 0, 0.25, 3.7], "still_changing_in_the_last_cycle": "200 to 225 °C", "earlier_cycles_that_did_grow_where_the_last_doesn't,_if_ten_or_more": {"300 °C": 13}, "C left in broken ligands by its first dose": [2.5, 5.3, 9.2, 8.4, 8.1, 7.1, 1.7], "at_300_°C_where_the_cycles_give_no_growth": {"left_on_each_nm2": {"Si*": 2.6, "CHCHCH*": 2.5, "Ni*": 0.068, "C*": 0.051}, "most_limiting_step": "CHCHCH* → C2H2* + CH*, in the dose and purge of H2. Its barrier on the bare face is 1.78 eV. Made ten times faster both ways, it raises the growth a few cycles later from 0.068 to 0.37, the most of 15 tried that pile up no residue. Over the last 20 of 200 more cycles the mean growth is 0.52 with that haste, and 0.068 without."}}, "rev-vdW-DF2, if every adsorbate crowds every other": {"50 to 100 °C": "no growth of NiSi", "125 to 300 °C": "no growth of NiSi, with solid C favoured", "325 to 350 °C": "self-limited growth, with solid C favoured", "375 °C": "self-limited growth, off the film's composition", "400 to 450 °C": "self-limited growth, off the film's composition; a dose converts or removes nearly all of the main solid within reach, so the amounts may depend on that assumed depth", "475 to 525 °C": "unlimited growth, off the film's composition, with solid C favoured; a dose converts or removes nearly all of the main solid within reach, so the amounts may depend on that assumed depth", "550 °C": "unlimited growth, with solid C favoured; a dose converts or removes nearly all of the main solid within reach, so the amounts may depend on that assumed depth", "575 to 650 °C": "unlimited growth, off the film's composition, with solid C favoured"}}, "one_simulated_cycle": {"about": "Cycle 6 of rev-vdW-DF2's simulation at 300 °C, on each nm². Only the largest amounts are given.", "doses": [{"dose": "Ni(CH2CHCH2)2", "gases_given_off_less_taken_up": {"C2H2(g)": 5.4, "H2(g)": 3.6, "Ni(CH2CHCH2)2(g)": -3.1}, "left_after_its_purge": {"SiCH2CHCH2*": 3.1, "CHCHCH*": 2.5, "Si*": 1.4, "C*": 0.17, "H*": 0.11}, "change_in_solids": {"NiSi2(s)": 1.5, "NiSi(s)": 1.5}}, {"dose": "SiH4", "gases_given_off_less_taken_up": {"H2(g)": 14, "SiH4(g)": -6.1, "C2H2(g)": 2.8}, "left_after_its_purge": {"Si*": 7.8, "CHCHCH*": 2.5, "SiCH2CHCH2*": 1.2, "C*": 0.17, "H*": 0.095}, "change_in_solids": {"NiSi2(s)": 1.5, "NiSi(s)": -1.5}}, {"dose": "H2", "gases_given_off_less_taken_up": {"C2H2(g)": 0.83, "H2(g)": 0.47, "CH3CHCH2(g)": 0.094, "C2H4(g)": 0.074}, "left_after_its_purge": {"Si*": 8.5, "CHCHCH*": 2.5, "SiCH2CHCH2*": 0.52, "C*": 0.16, "H*": 0.091}, "change_in_solids": {}}]}, "simulated_window_up_to_400_°C": {"rev-vdW-DF2": "none", "r²SCAN+rVV10": "none", "optB88-vdW": "none", "RPBE": "none", "agreement": "No functional has one.", "rev-vdW-DF2, if every adsorbate crowds every other": "none", "self-limited growth, without the window's other conditions": {"rev-vdW-DF2": "225 to 275 and 350 to 375 °C", "r²SCAN+rVV10": "250 to 300 and 350 °C", "optB88-vdW": "250 to 275 °C", "RPBE": "325 to 350 °C"}}}